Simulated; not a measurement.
{"formula": "RbSn2Br5", "space_group": "I4/mcm", "property": "relaxed structure and ground state", "method": {"name": "r²SCAN+rVV10", "program": "dft", "spin_orbit_shift_from": {"band gap": "r²SCAN+rVV10+SOC", "formation energy": "r²SCAN+rVV10+SOC"}, "in_general": "The crystal is relaxed with density functional theory in a plane-wave PAW code, using r²SCAN+rVV10, with spin. That is r²SCAN, a meta-GGA functional, with the nonlocal rVV10 term for dispersion forces. DFT starts from a learned potential's guess (PET-MAD or PET-OMat) where that lies near the starting structure, and from the starting structure too where the guess goes far. A few collinear magnetic orders are tried wherever a moment survives, and the relaxation keeps the starting symmetry unless such an order lowers it. All this is at 0 K, for perfectly ordered crystals, without zero-point energy, spin–orbit coupling or a Hubbard U."}, "structure": {"cell": {"a": 8.355, "c": 14.604}, "sites": [["Rb", "4a", 0, 0, 0.25], ["Sn", "8h", 0.1777, 0.6777, 0], ["Br", "4c", 0, 0, 0], ["Br", "16l", 0.1605, 0.6605, 0.364]], "relaxed_in": "r²SCAN+rVV10", "starting_structure": "a calculated one from the Materials Project", "before_relaxation": {"space_group": "I4/mcm", "cell": {"a": 8.472, "c": 15.096}, "sites": [["Rb", "4a", 0, 0, 0.25], ["Sn", "8h", 0.1815, 0.6815, 0], ["Br", "4c", 0, 0, 0], ["Br", "16l", 0.1631, 0.6631, 0.3672]]}}, "values": {"volume_Å3_per_atom": 31.86, "density_g_per_cm3": 4.71, "formation_energy_eV_per_atom": -1.161, "cohesive_energy_eV_per_atom": 3.06, "band_gap_eV": 2.54, "least_direct_gap_eV": 2.77, "formation_energy_with_spin_orbit_eV_per_atom": -1.152, "band_gap_with_spin_orbit_eV": 2.48, "magnetic_order": "none"}, "notes_on_the_results": {"notes": ["Relaxed RbSn₂Br₅: space group I4/mcm, 16 atoms in the primitive cell, 31.86 Å³ per atom, 4.71 g/cm³", "Neighbours: Rb has 10 Br (8 at 3.55 and 2 at 3.65 Å). Sn has 8 Br (2 at 2.76, 2 at 3.07 and 4 at 3.46 Å). Br1 has 4 Sn at 3.07 Å and 2 Rb at 3.65 Å. Br2 has 3 Sn (1 at 2.76 and 2 at 3.46 Å) and 2 Rb at 3.55 Å.", "Formation energy: −1.161 eV per atom, from bcc Rb (space group Im-3m), grey Sn (space group Fd-3m) and solid Br₂ (space group Cmce).", "Magnetism: no moments survive from a start with parallel spins.", "Band gap (r²SCAN+rVV10): 2.54 eV, indirect, from a point near k = (0.3, 0.3, 1) to the zone-boundary point k = (0, 0, 1). The least direct gap is 2.77 eV, at a point near k = (0.04, 0.03, 0.98). Here k is in the reciprocal axes of the conventional cell.", "Band gap in r²SCAN+rVV10, with spin–orbit coupling: 2.48 eV, against 2.54 eV without it. With it the least direct gap is 2.68 eV.", "In r²SCAN+rVV10 the coupling raises the formation energy by 0.009 eV per atom, to −1.152."]}, "run_times": {"this_calculation": ["r²SCAN+rVV10 single point, 3 runs (16 atoms): from 12 s (16 k-points) to 18 s (75 k-points) on 4 vCPUs (AMD EPYC), summing to 48 s.", "r²SCAN+rVV10 relaxation (16 atoms, 16 k-points, 7 steps): 22 s on 4 vCPUs (AMD EPYC).", "r²SCAN+rVV10 single point with band energies, 2 runs (16 atoms, 16 k-points): 9 s (bands at 26 k-points) and 15 s (bands at 38 k-points) on 16 vCPUs (AMD EPYC).", "r²SCAN+rVV10 single point with band energies, 3 runs (16 atoms, 16 k-points, bands at 15 k-points): 9 to 14 s each on 4 vCPUs (AMD EPYC), summing to 34 s.", "r²SCAN+rVV10+SOC single point with band energies (16 atoms, 16 k-points, bands at 11 k-points): 12 s on 16 vCPUs (AMD EPYC).", "Together these used 17 vCPU-minutes."]}}